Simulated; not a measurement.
{"formula": "K2Cd2(SO4)3", "space_group": "P2_12_12_1", "property": "orbital make-up of the electronic states", "method": {"name": "r²SCAN, with Löwdin's projections of the states", "program": "our DFT code", "known_error": "In our tests on 61 crystals, our DFT code and VASP agreed within 0.05 eV on a centre and 1 point on a share nine times in ten, but another choice of orbitals often changes a share by 10 to 60% of itself, and typically moves a centre by 0.1 eV, or by 0.3 for an early metal's d and 0.7 for a metal's p."}, "notes": ["Our DFT code projects the states on free atoms' orbitals, made orthogonal by Löwdin's method, and our own script averages over energy, so counts and shares are approximate.", "A shell's centre is the mean energy of the middle 80% of its filled states, over all its element's atoms, and its marks are the means around their 10% and 90% points. Its count includes its share of the bonds, so a formally empty shell has one too.", "What a shell has below the lowest energy that is counted, as in the 2s bands of N, O and F, is left out, so its count can be short.", "In our tests against measurement (in arXiv:1505.05245 and arXiv:2007.11150), r²SCAN put the d states of Zn and Cd 1.6 to 3.2 eV too high.", "Energies are from the valence-band top, and states are counted down to −12 eV, or −17 for K 3p and Cd 4d. A shell may have gaps between its marks, so its centre is a mean and needn't be a level. Weight in a distant band can pull a mark far out, and the centre too.", "The shares of the highest filled and the lowest empty state are means over any states that are degenerate with them. Those within 0.3 eV can differ, since a flatter band nearby can outweigh that state.", "The remaining notes are on the crystal's structure and ground state.", "The gap in r²SCAN is typically 20 to 30% too narrow, by our tests."], "caution": "Some of these results are doubtful; see the notes after them.", "structure": {"cell": {"a": 10.165, "b": 10.211, "c": 10.307}, "sites": [["K", "4a", 0.0623, 0.0328, 0.0608], ["K", "4a", 0.1939, 0.33, 0.6853], ["Cd", "4a", 0.0723, 0.8959, 0.4096], ["Cd", "4a", 0.1686, 0.6967, 0.841], ["S", "4a", 0.0269, 0.2112, 0.3713], ["S", "4a", 0.132, 1.0006, 0.7147], ["S", "4a", 0.2504, 0.3871, 0.0055], ["O", "4a", 0.0136, 0.5793, 0.1758], ["O", "4a", 0.0308, 0.0981, 0.6826], ["O", "4a", 0.0385, 0.3024, 0.261], ["O", "4a", 0.074, 0.7615, 0.0382], ["O", "4a", 0.0761, 0.9009, 0.8043], ["O", "4a", 0.1177, 0.3301, 0.9882], ["O", "4a", 0.1571, 0.2015, 0.4357], ["O", "4a", 0.1553, 0.6902, 0.4269], ["O", "4a", 0.1798, 0.9336, 0.5957], ["O", "4a", 0.2078, 0.6092, 0.6428], ["O", "4a", 0.2447, 0.0683, 0.7758], ["O", "4a", 0.2449, 0.4764, 0.4565]], "relaxed_in": "r²SCAN", "starting_structure": "a measured one from the Crystallography Open Database"}, "values": {"filled_shells": {"K 3p": {"electrons_per_atom": 6.0, "centre_eV": -10.97, "lower_mark_eV": -11.0, "upper_mark_eV": -10.9}, "Cd 4d": {"electrons_per_atom": 10.0, "centre_eV": -5.86, "lower_mark_eV": -7.1, "upper_mark_eV": -4.1}, "S 3p": {"electrons_per_atom": 1.2, "centre_eV": -5.9, "lower_mark_eV": -7.1, "upper_mark_eV": -3.5}, "O 2p": {"electrons_per_atom": 5.0, "centre_eV": -2.68, "lower_mark_eV": -7.0, "upper_mark_eV": -0.3}}, "shares_within_0.3_eV_of_the_valence_band_top_percent": {"O 2p": 96, "Cd 4d": 2, "the rest": 1}, "shares_within_0.3_eV_of_the_conduction_band_bottom_percent": {"O 2p": 7, "S 3p": 1, "the rest": 93}, "shares_of_the_highest_filled_state_percent": {"O 2p": 94, "Cd 4d": 5, "the rest": 1}, "shares_of_the_lowest_empty_state_percent": {"O 2p": 5, "the rest": 94}}, "ground_state": {"method": "r²SCAN", "program": "our DFT code", "energy_above_hull_meV_per_atom": 0, "magnetic_order": "none"}, "notes_on_the_results": {"notes": ["The highest energy at which K 3p holds most of the states is −10.89 eV, and the next band begins 1.35 eV above that.", "The rest of the states lies in shells that aren't named, such as most elements' outer s, or in no orbital, as between the atoms. At the conduction-band bottom it is so large that the named shells are a poor description. Most metals' empty p shells aren't projected on, so their neighbours' counts and shares take in part of that weight."]}, "run_times": {"this_property": ["Our DFT code, r²SCAN single point with density of states (76 atoms, 3×3×3 k-mesh, 6×6×6 k-mesh for the density of states): 29 min on 16 vCPUs (Intel Xeon)."]}}